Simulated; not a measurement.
{"formula": "C2H6K3O8P", "space_group": "P-1", "property": "spin–orbit splittings at the band edges", "method": {"name": "r²SCAN with spin–orbit coupling", "program": "dft", "known_error": "In our tests on 11 semiconductors with no atom heavier than tellurium, r²SCAN's split-off energies were typically 5% under the measured ones (in Carrier and Wei, arXiv:cond-mat/0403409), while its gaps are usually too narrow, and its spin splittings have had only one test against measurement (Sakano et al., arXiv:1205.3005)."}, "notes": ["The bands, and so the gap, were made self-consistent with spin–orbit coupling, with no atom moved.", "The crystal has an inversion, which with time reversal keeps every level twofold, so no band's spins are split.", "Coordinates of k are in the reciprocal axes of the conventional cell.", "The remaining notes are on the crystal's structure and ground state.", "The gap in r²SCAN+rVV10 is typically 20 to 30% too narrow, by our tests."], "structure": {"cell": {"a": 7.179, "b": 7.369, "c": 9.238, "alpha": 86.38, "beta": 79.73, "gamma": 81.03}, "sites": [["K", "2i", 0.0545, 0.1338, 0.1643], ["K", "2i", 0.2937, 0.4645, 0.7727], ["K", "2i", 0.4179, 0.9995, 0.794], ["H", "2i", 0.0565, 0.8789, 0.4227], ["H", "2i", 0.1119, 0.6383, 0.4291], ["H", "2i", 0.227, 0.3333, 0.325], ["H", "2i", 0.3093, 0.3494, 0.0725], ["H", "2i", 0.3467, 0.2299, 0.4411], ["H", "2i", 0.4735, 0.7219, 0.9885], ["C", "2i", 0.1734, 0.7653, 0.3967], ["C", "2i", 0.3234, 0.7744, 0.4926], ["P", "2i", 0.1282, 0.6881, 0.1341], ["O", "2i", 0.0673, 0.1957, 0.8472], ["O", "2i", 0.1205, 0.4867, 0.1806], ["O", "2i", 0.2475, 0.7164, 0.983], ["O", "2i", 0.2519, 0.768, 0.2436], ["O", "2i", 0.2593, 0.7916, 0.6275], ["O", "2i", 0.2658, 0.2127, 0.3689], ["O", "2i", 0.3941, 0.2532, 0.0132], ["O", "2i", 0.4973, 0.7589, 0.4339]], "relaxed_in": "r²SCAN+rVV10", "starting_structure": "a measured one from the Crystallography Open Database"}, "values": {"r²SCAN_gap_without_the_coupling_eV": 5.51, "r²SCAN_gap_with_the_coupling_eV": 5.51, "valence_top_at": "near k = (0.17, 0.08, 0.42)", "conduction_bottom_at": "Γ", "valence_spin_splitting_meV": 0, "valence_spin_splitting_coefficient_α_eV_Å": 0, "conduction_spin_splitting_meV": 0, "conduction_spin_splitting_coefficient_α_eV_Å": 0}, "ground_state": {"method": "r²SCAN+rVV10", "program": "dft", "energy_above_hull_meV_per_atom": 66, "magnetic_order": "none"}, "notes_on_the_results": {"notes": ["Without the coupling, neither edge is a threefold level that lies clear of the other bands, so no split-off energy is given."]}, "run_times": {"this_property": ["r²SCAN single point, 2 runs (40 atoms): 10 s (24 k-points) and 17 s (90 k-points) on 16 vCPUs (AMD EPYC).", "r²SCAN single point with band energies, 2 runs (40 atoms, 24 k-points): 13 s (bands at 22 k-points) and 22 s (bands at 91 k-points) on 16 vCPUs (AMD EPYC).", "r²SCAN+SOC single point with band energies (40 atoms, 24 k-points, with a search for the band edges over many further k-points): 35 s on 16 vCPUs (AMD EPYC).", "Together these used 26 vCPU-minutes."]}}